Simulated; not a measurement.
{"formula": "In(OH)3", "space_group": "R-3", "property": "an insulator's quasiparticle gap, as photoemission measures it", "method": {"name": "a repeat of G₀W₀, starting from the crystal as relaxed in r²SCAN", "program": "VASP 6.6.1", "settings": {"start": "r²SCAN"}, "as_run": ["G₀W₀ was repeated only on a coarser k-mesh and with the smaller bases, with no estimate of the repeat's own error. The corrections for finer meshes and for the largest basis are our DFT code's in both results, and are unchecked."], "by_quantity": ["band gap, least direct gap: G₀W₀ from r²SCAN"], "the_first_calculation_in_general": "One step of many-body perturbation theory corrects a starting functional's band edges for screened exchange and correlation. Excitons, phonons and spin–orbit coupling, which usually lower absorption edges, are left out. Started from r²SCAN it averaged 0.1 eV above 24 simple solids' measured gaps, and started from HSE06 0.3, scattering by 0.2. From r²SCAN, shallow filled d levels left gaps too narrow, by 1.4 eV in CuCl and 0.5 in ZnO, probably partly because our basis is incomplete. Our DFT code calculates the quasiparticle levels. Our own scripts extrapolate them in plane waves and k-points, interpolate the corrections onto the crystal's denser bands, and for heavy atoms may estimate spin–orbit coupling from its effect in r²SCAN.", "caveats": ["The real crystal is cubic, with each H in one of two places at random. This is an ordered model of it."]}, "notes": ["VASP repeated G₀W₀ from r²SCAN on the ground state's structure, with its own PAW files, on 2 k-points. VASP also repeated the runs that extrapolate the basis, up to a cutoff of 165 eV in the screening, on a coarse mesh. The corrections for finer meshes and higher cutoffs are our DFT code's."], "caution": "Some of these results are doubtful; see the notes after them.", "structure": {"cell": {"a": 11.324, "c": 6.859}, "sites": [["In", "3a", 0, 0, 0], ["In", "9e", 0.5, 0, 0], ["O", "18f", 0.0074, 0.1629, 0.1759], ["O", "18f", 0.0528, 0.2732, 0.6037], ["H", "18f", 0.0235, 0.5992, 0.6505], ["H", "18f", 0.0734, 0.8807, 0.7382]], "relaxed_in": "r²SCAN", "starting_structure": "a calculated one from the Materials Project"}, "values": {"band_gap_by_G₀W₀_from_r²SCAN_in_eV": 5.63, "least_direct_gap_by_G₀W₀_from_r²SCAN_in_eV": 5.77, "excess_of_the_least_direct_gap_over_the_band_gap_by_G₀W₀_from_r²SCAN_in_eV": 0.14}, "notes_on_the_results": {"notes": ["Band gap by G₀W₀: 5.63 eV with VASP's runs in place of those of our DFT code, against 5.64 from our DFT code alone. The least direct gap is 5.77 eV, against 5.78.", "G₀W₀ was repeated only on a coarser k-mesh and with the smaller bases, with no estimate of the repeat's own error. The corrections for finer meshes and for the largest basis are our DFT code's in both results, and are unchecked."]}, "run_times": {"this_calculation": ["VASP, G₀W₀@r²SCAN quasiparticle energies with their ground state, 3 runs (28 atoms, 2 k-points): from 4.5 min (704 bands, 105 eV screening cutoff) to 10 min (1,312 bands, 165 eV screening cutoff) on 16 vCPUs (AMD EPYC), summing to 21 min."]}}